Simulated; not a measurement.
{"step": "Sc(N(CH3)2)2* → Sc(CH3NCH2)(N(CH3)2)* + H*", "face": "Al₃Sc(111)", "about": "Part of a network of reactions for the thermal atomic layer deposition of Al3Sc on itself. The slab was cut from the crystal at rev-vdW-DF2's lattice (a = 4.094 Å), and is 7.3 Å thick, with its lowest 50% of atoms held and Al and Sc outermost. In rev-vdW-DF2 it had the lowest surface energy of 9 endings of 5 low-index faces that aren't polar, each in its smallest cell, at chemical potentials midway between those of the film's equilibria with its two neighbouring solids. In rev-vdW-DF2's tests of this slab with Cl, CO and an adatom, a finer k-mesh than the energies' moved an energy of adsorption by up to 0.03 eV (2.3%), a wider cell (where the site was the same) by 0.04 eV (2.8%), and more held layers by 0.11 eV (7.6%), where the percentages are of those energies' mean size.", "method": "Plane-wave PAW DFT in our DFT code. rev-vdW-DF2 made the structures and vibrations, from starts that learned potentials proposed, and r²SCAN+rVV10, optB88-vdW and RPBE are single points on those structures. optB88-vdW is close kin to rev-vdW-DF2, so their agreement shows little, and RPBE has no dispersion, so it binds large fragments too weakly. A star marks what is adsorbed. Each fragment is alone in its cell on a clean face, where a film that grows is crowded and rough. Energies are electronic, with no zero-point energy unless they say so. The slab is Al48Sc16, with its lowest 32 atoms held, in a cell of 1.16 nm² by 25 Å, with a dipole correction. Its k-mesh is 2×2 shifted for structures and 3×3 shifted for energies, which are extrapolated from a Gaussian smearing of 0.2 eV. Each energy had a search for lower electronic states. rev-vdW-DF2's also tested for a magnet, and the other methods have spin only where it found one. Wavenumbers are with the slab held still, so by the reduced mass the stretch of a bond to one of its atoms is too low, by up to about half where that atom is much the lighter. Reactants and products are each at their lowest found, and apart, from runs that aren't among those timed here. Atoms count as bonded within 1.22 times the sum of their covalent radii plus 0.1 Å, and hollows of different stacking aren't told apart.", "search": "The learned potential PET-MAD began 18 scans and 40 guesses with the bonds half made, and refined the lowest, which it also tried at 24 other places. Another learned potential climbed from 32 copies of the lowest tops. DFT tried 4 of the lowest paths, and a lower one may exist. Moves between sites and conformers are taken to be faster than the step. One calculator jumped between all these structures, which is the likely cause of any warning on its trajectory's energy.", "known_errors": ["Against 15 barriers of small molecules on Ru, Rh, Ir and NiAl, derived from measurements (three are those of functionals that match molecular beams, one of them RPBE), the mean absolute error was 0.41 eV (46% of the mean size) in rev-vdW-DF2, 0.50 (55%) in r²SCAN+rVV10, 0.35 (39%) in optB88-vdW and 0.16 (18%) in RPBE. On average rev-vdW-DF2 put the 7 from the gas 0.56 eV (77%) too low, the 5 splittings on the surface 0.29 eV (31%) too low and the 3 recombinations 0.28 eV (22%) too high. In rev-vdW-DF2, 29 differences between them of over 0.2 eV (0.87 on average) were 58% off, and 86% had the right sign. So rev-vdW-DF2 missed our pass mark (0.2 eV and 25%, with differences under 50% off and 85% right in sign). RPBE met it. Trends between faces are barely tested. No measured case had a halogen, a precursor or a large ligand, or was on Mo or a silicide.", "In all 26 whole reactions that were checked against tabulated enthalpies (of metal halides, carbonyls and RuO₄), all four methods put the way from the gaseous precursor to the film too far uphill, by a mean 1.6 to 1.9 eV a molecule (47% to 57% of the mean size). Their spread doesn't show this error, and how it's shared among the steps is unknown.", "A random 162 steps were searched again on PET-MAD alone, about three times as hard and from another seed. In rev-vdW-DF2 its top was over 0.1 eV lower (about 14% of a typical barrier) in 24, and that much higher in 11. Only 10 of the lower ones were converged saddles that lead to the products, and those were at most 0.5 eV lower.", "As a test of the program alone, VASP made r²SCAN+rVV10 single points on the same structures for 1099 steps of smaller fragments without spin. Its barriers differed from our DFT code's by a mean 0.004 eV (0.6% of their mean size), and by at most 0.03."], "outcome": "The top is a saddle that was converged on DFT's forces, with a negative curvature along its mode. DFT relaxations from its two sides gave the structures before and after it. Those could stop at 0.05 eV/Å, so either may be a shelf and no true minimum.", "top_above_the_reactants_eV": {"rev-vdW-DF2": 0.82, "r²SCAN+rVV10": 0.89, "optB88-vdW": 0.86, "RPBE": 0.94, "range": "0.12 eV, 14% of their mean size (0.07 eV without RPBE)"}, "reaction_energy_eV": {"rev-vdW-DF2": -0.03, "r²SCAN+rVV10": -0.05, "optB88-vdW": -0.02, "RPBE": 0.16, "range": "0.21 eV, of values near zero (0.03 eV without RPBE)", "signs": "differ, but only by RPBE's"}, "rates": {"about": "By transition-state theory, at kT/h over the highest in free energy of the top and the two sides, with no tunnelling, diffusion or count of equivalent paths. Where two fragments meet, a constant is per site, and is to be multiplied by both coverages. The adsorbate's atoms vibrate harmonically on a rigid slab, with imaginary modes and those under 50 cm⁻¹ raised to that, which understates the entropy of what is loosely bound.", "°C": [200, 300, 400], "forward": {"rev-vdW-DF2_zero_point_change_to_the_top_eV": -0.18, "rev-vdW-DF2_prefactor_over_the_top_at_300_°C_per_s": "5.9e+12", "log10_rate_constant_per_s": {"rev-vdW-DF2": [5.8, 7.1, 8.0], "r²SCAN+rVV10": [5.1, 6.5, 7.5], "optB88-vdW": [5.4, 6.7, 7.7], "RPBE": [4.5, 6.0, 7.1], "range": [1.3, 1.1, 0.9], "range_without_RPBE": [0.7, 0.6, 0.5]}}, "backward": {"rev-vdW-DF2_zero_point_change_to_the_top_eV": -0.02, "rev-vdW-DF2_prefactor_over_the_top_at_300_°C_per_s": "1.5e+13", "log10_rate_constant_per_s": {"rev-vdW-DF2": [4.2, 5.8, 7.0], "r²SCAN+rVV10": [3.3, 5.1, 6.3], "optB88-vdW": [3.9, 5.6, 6.8], "RPBE": [5.0, 6.5, 7.5], "range": [1.7, 1.4, 1.2], "range_without_RPBE": [0.9, 0.7, 0.7]}}}, "in_rev-vdW-DF2": {"apart": {"Sc(N(CH3)2)2*": "Sc to 3 Al and 2 Sc; N to 1 Sc (×2)", "Sc(CH3NCH2)(N(CH3)2)*": "Sc to 3 Al and 2 Sc; C to 1 Al and 1 Sc; N to 1 Sc (×2)", "H*": "H to 2 Al and 1 Sc"}, "along_the_path": {"before": {"eV_against_the_top_on_the_structures_mesh": -0.83, "parting_C11–H12_Å": 1.11, "bonded": "Sc to 3 Al and 2 Sc; N to 1 Sc (×2)"}, "top": {"eV_against_the_top_on_the_structures_mesh": 0.0, "parting_C11–H12_Å": 1.78, "bonded": "Sc to 3 Al and 2 Sc; N to 1 Sc (×2); C to 1 Sc; H to 1 Al and 1 Sc"}, "after": {"eV_against_the_top_on_the_structures_mesh": -0.21, "parting_C11–H12_Å": 2.73, "bonded": "Sc to 3 Al and 2 Sc; N to 1 Sc (×2); C to 1 Sc; H to 2 Al and 1 Sc"}}, "at_the_top": {"bonds_to_the_slab_Å": {"Sc1–Al(s)": [2.7, 2.92, 2.92], "Sc1–Sc(s)": [3.43, 3.54], "N6–Sc(s)": [2.27], "C11–Sc(s)": [2.54], "H12–Al(s)": [1.87], "H12–Sc(s)": [1.96], "N15–Sc(s)": [2.46]}, "own_bonds_Å": {"Sc1–C2": 2.73, "Sc1–N6": 2.2, "C2–N6": 1.46, "Sc1–C7": 2.64, "N6–C7": 1.45, "C7–H10": 1.15, "Sc1–N15": 2.17, "C11–N15": 1.37, "N15–C16": 1.47}, "bader_charge_e": -0.41, "bader_charges_e": {"Sc1": 1.43, "C2": 0.28, "N6": -1.17, "C7": 0.28, "C11": 0.32, "N15": -1.24, "C16": 0.28}, "work_function_eV": {"clean": 4.43, "with_it": 3.13}, "d_band_centre_of_the_bonded_atoms_when_clean_eV": 1.95, "largest_move_of_a_slab_atom_Å": 0.43, "wavenumbers_cm-1": "566i 75 84 92 115 123 137 158 180 186 192 221 231 242 253 270 291 389 396 402 472 480 768 892 906 986 1011 1054 1068 1070 1109 1117 1169 1206 1252 1266 1375 1385 1388 1396 1405 1406 1429 1445 1452 1468 2505 2666 2853 2903 2909 2911 2941 2972 2986 3003 3066", "structure_Å": "Sc1 0.00 0.00 1.91; C2 -0.94 2.23 3.17; H3 -1.83 2.49 2.58; H4 -1.17 1.26 3.70; H5 -0.82 2.98 3.98; N6 0.25 2.14 2.32; C7 1.40 1.86 3.15; H8 2.34 1.97 2.60; H9 1.43 2.48 4.06; H10 1.40 0.79 3.56; C11 -3.02 -1.20 2.58; H12 -4.12 -1.68 1.27; H13 -3.46 -0.20 2.54; H14 -3.51 -1.91 3.26; N15 -1.66 -1.29 2.43; C16 -1.03 -2.41 3.14; H17 -1.44 -3.39 2.84; H18 -1.14 -2.29 4.24; H19 0.05 -2.45 2.89; Sc(s) 0.35 2.96 0.21; Sc(s) -2.49 -1.81 0.18; Al(s) 0.42 -2.04 -0.15; Al(s) -1.29 0.72 -0.35; Al(s) 1.96 0.58 -0.17; Al(s) -5.44 -1.95 -0.03"}}, "run_times": ["a search for a fragment's poses with the learned potential PET-MAD (83 atoms): 855 s on 16 vCPUs (AMD EPYC).", "a search for a step's saddles with the learned potential PET-MAD (83 atoms): 1,038 s on 16 vCPUs (AMD EPYC).", "rev-vdW-DF2 search for a saddle and its ends in our DFT code, with the learned potential PET-MAD choosing the steps, 2 runs (83 atoms): 368 to 579 s each on 16 vCPUs (AMD EPYC).", "rev-vdW-DF2 relaxation of a slab in our DFT code (64 atoms): 17 s on 16 vCPUs (AMD EPYC).", "rev-vdW-DF2 single point on a slab in our DFT code, with a search for lower electronic states, 3 runs (64 to 83 atoms): 14 to 140 s each on 16 vCPUs (AMD EPYC).", "r²SCAN+rVV10 single point on a slab in our DFT code, with a search for lower electronic states, 2 runs (64 to 83 atoms): 59 to 124 s each on 16 vCPUs (AMD EPYC).", "optB88-vdW single point on a slab in our DFT code, with a search for lower electronic states, 2 runs (64 to 83 atoms): 23 to 24 s each on 16 vCPUs (AMD EPYC).", "RPBE single point on a slab in our DFT code, with a search for lower electronic states, 2 runs (64 to 83 atoms): 12 to 27 s each on 16 vCPUs (AMD EPYC).", "searches for saddles and their ends with a learned potential, and not DFT (83 atoms): 30 s on one shared H100.", "rev-vdW-DF2 force constants of an adsorbate by finite differences in our DFT code, 4 runs (83 atoms): 309 to 1,083 s each on 16 vCPUs (AMD EPYC)."]}